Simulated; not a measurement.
{"series": "Guests making the same hops into vacancies of amorphous TaN, in which only the guest changes", "guest": "Ta", "host": "amorphous TaN", "what": "One Ta atom on a site of Ta, hopping into a vacancy of that site's element beside it. A real glass needn't diffuse by vacancies, which can close up, above all when it's warm.", "method": "Plane-wave PAW DFT in our DFT code, in neutral cells at the host's own lattice, with a Gaussian smearing of 0.1 eV and no vibrational terms. r²SCAN relaxed the atoms to about 0.025 eV/Å, and ran climbing-image elastic bands to 0.06, at the one k-point (¼, ¼, ¼) and without the program's default test that a top has only one unstable direction. Its energies are single points with a search for lower electronic states, on a shifted 2×2×2 mesh, with a smooth cutoff centred on 510 eV, and are extrapolated to no smearing. PBEsol and RPBE have the same structures, scaled to the host's volume in that functional, with no relaxation or search of their own, so a very low barrier can come out negative. They start from r²SCAN's state, or for a foreign guest from V to Ni afresh, with a moment on it.", "search": "The learned potential PET-MAD-S 1.6 tried 24 random vacancies, each with up to three of its nearest like atoms. 23 stayed open at both ends of a hop with a barrier, and each took its easiest such hop. r²SCAN ran 12 of them for the host's own atom, and these are among those that it confirmed. So they aren't a fair sample of all its sites, and probably favour that atom over a guest. A guest starts from that atom's band. The potential also relaxed three bowed paths for it, and r²SCAN ran the lowest that went another way, if that was about as low. Other neighbours' hops, and the vacancy's way back round the guest, weren't tried.", "definitions": "The substitution energy is that of exchanging a host atom for the guest, with both elements as reservoirs. It and the binding count from any lower state to which the host relaxed once its atom was put back (host_settled_by_eV). A vacancy's formation energy is against its own element too. The binding is positive where the guest makes the vacancy cheaper to form. The barrier is the path's top over its start. The activation over the host's own atom is the guest's barrier, less that atom's on the same hop and less the binding. An element's reference is its crystal, relaxed in each functional: body-centred cubic Ta. A rate is (kT/h) exp(−barrier/kT), with that prefactor assumed, for a guest that is already at the start. It ignores the hop back, and so is no rate of diffusion. Neighbours lie within 0.45 Å of the sum of the two covalent radii. Charges and volumes are Bader's, and are null where the program warned of unstable basins at or beside the guest, and for Be, whose charges proved erratic. Moments are Hirshfeld's, and in a host that is otherwise no magnet a small one on the cell alone may be an artefact. atoms_near lists those within 3.6 Å of the guest, by their x, y and z from it in Å. band is at the one k-point, and gives each image's distance of the guest from its start in Å, and its energy in eV. Of the other bands, an unfinished one was usually stopped as too high, so its top is no saddle, and one to no well ends under 0.05 eV below its top. band's_warnings are the program's own codes. estimated_change_at_a_relaxed_volume_eV comes from the pressures and the bulk modulus, and isn't included in any value.", "lab_check": "This sort of host hasn't been checked. In metallic glasses, changes between guests in the main method's mean activation over the host's own atom missed those in measured activation energies of diffusion by 105% of their size.", "known_errors": "Sites differ, and one guest's barriers in one host scatter by a median 60% of their mean. A missed path leaves a barrier too high. Twice as many bowed paths from another seed moved 48 barriers by a mean of 0.000 eV (0.0% of their mean size). Going from the one k-point to the mesh moved 1309 barriers of voids and vacancies by a mean of 0.05 eV (5% of their mean size), and a 3×3×3 mesh then moved 16 voids' barriers by a mean of 0.02 eV (1% of their mean size). VASP's r²SCAN, on the same structures, differed from 23 barriers by a mean of 0.005 eV (0.5% of their mean size). The test of a top's order left 13 voids' barriers unchanged, 12 of them in metallic glasses. Three more, in trial cells of nitrides, gave no comparison, as the repeat found a lower start. No larger cell was tried.", "the_host": {"cells": "3 periodic cells with no surface, chosen from four or five for a low energy and no strong Bragg peak, though so small a cell can be partly ordered or demixed. Learned potentials quenched them from the melt (NEP89, under 1 GPa, at about 600 K/ps; PET-MAD-S 1.6 at about 300 K/ps), with springs to keep hot anions from pairing. The learned PET-MAD-S 1.6 annealed each briefly and kept whichever of 430 or more local disturbances, swaps of unlike atoms among them, lowered it, and r²SCAN relaxed it to about zero stress. Such a glass can still settle further, and a deposited film can be more porous, less pure or crystalline.", "atoms_in_a_cell": {"N": 56, "Ta": 56}, "in_r²SCAN_without_spin": {"density_g_cm3": 13.41, "one_cell's_rough_bulk_modulus_GPa": 250, "states_at_the_Fermi_level_per_eV_and_atom": 0.26, "mean_Bader_charges_e": {"N": -1.7, "Ta": 1.7}}}, "over_the_hops": {"on_Ta_sites": {"barrier_eV": {"count": 4, "mean": {"r²SCAN": 1.58, "RPBE": 1.51}, "r²SCAN's_range": [1.21, 2.21], "r²SCAN's_standard_error": 0.23, "methods'_agreement_beyond_0.05_eV": {"on_each_member's_sign": {"agree": 4, "disagree": 0}, "on_each_pair's_order": {"agree": 5, "disagree": 0, "too_close_to_tell": 1}}}}}, "hops": [{"hop": 1, "cell": 1, "between_sites_of": "Ta", "barrier_eV": {"r²SCAN": 1.26, "PBEsol": 1.33, "RPBE": 1.25}, "end_over_start_eV": {"r²SCAN": 0.26, "PBEsol": 0.36, "RPBE": 0.21}, "vacancy's_formation_energy_with_no_guest_eV": {"r²SCAN": 1.42, "PBEsol": 1.67, "RPBE": 1.04}, "log10_of_the_hop's_rate_per_s": {"100 °C": {"r²SCAN": -4.2, "PBEsol": -5.0, "RPBE": -4.0, "spread": 1.0}, "400 °C": {"r²SCAN": 3.7, "PBEsol": 3.2, "RPBE": 3.8, "spread": 0.6}}, "in_r²SCAN": {"at_the_start": {"neighbours": {"N": {"count": 5, "shortest_Å": 2.01, "mean_Å": 2.14}, "Ta": {"count": 10, "shortest_Å": 2.86, "mean_Å": 3.24}}, "charge_e": 2.04, "volume_Å³": 12.2, "moment_μB": 0.0, "atoms_near": "N -1.23 -0.38 -1.54; N -0.96 1.72 0.66; N 1.83 1.18 0.04; N 1.37 -1.49 -0.88; N -1.26 -1.30 1.27; Ta 0.32 -2.75 0.73; Ta -2.34 0.51 1.71; Ta -0.10 -2.02 -2.31; Ta 0.64 3.02 0.03; N 1.80 -1.61 1.93; Ta 0.31 -0.64 3.08; Ta 3.03 -0.89 0.33; Ta -2.63 -1.80 -0.45; Ta 2.40 -0.43 -2.51; Ta -0.17 2.29 2.75"}, "at_the_top": {"neighbours": {"N": {"count": 5, "shortest_Å": 1.97, "mean_Å": 2.1}, "Ta": {"count": 9, "shortest_Å": 2.81, "mean_Å": 3.31}}, "charge_e": 2.26, "volume_Å³": 12.0, "moment_μB": 0.0, "atoms_near": "N 1.15 0.67 -1.45; N -1.65 -0.90 -0.70; N 1.61 0.69 1.20; N 0.89 -1.94 0.13; N -1.13 1.14 1.58; Ta 0.39 2.56 1.08; Ta -0.47 -2.59 -1.41; Ta 2.22 -1.32 -1.56; Ta 2.89 1.29 -0.32; Ta 2.65 -1.36 1.28; N 0.64 -1.52 -2.80; N -1.67 -1.92 2.23; Ta 0.66 2.87 -1.89; N -1.18 3.35 -0.26; Ta -0.08 -3.19 1.67"}, "moving_most_across_the_top": "N, 2.0 Å from the guest", "at_the_end": {"neighbours": {"N": {"count": 4, "shortest_Å": 2.02, "mean_Å": 2.12}, "Ta": {"count": 8, "shortest_Å": 2.93, "mean_Å": 3.15}}, "charge_e": 1.69, "volume_Å³": 15.2, "moment_μB": 0.0}, "jump_Å": 2.78, "neighbours_left_behind": 11, "other_atoms_that_moved_over_1_Å": [], "band": [[0.0, 0.0], [0.1, 0.55], [0.3, 0.69], [0.6, 0.39], [0.9, 0.6], [1.1, 1.27], [1.6, 1.14], [1.8, 0.7], [2.2, 1.0], [2.8, 0.62], [2.8, 0.3]], "moved_with_spin": false, "rise_in_the_cell's_pressure_from_start_to_top_GPa": -0.08, "estimated_change_at_a_relaxed_volume_eV": {"barrier": 0.0}}}, {"hop": 2, "cell": 2, "between_sites_of": "Ta", "barrier_eV": {"r²SCAN": 1.63, "RPBE": 1.68}, "end_over_start_eV": {"r²SCAN": -0.58, "PBEsol": -0.7, "RPBE": -0.33}, "vacancy's_formation_energy_with_no_guest_eV": {"r²SCAN": 2.39, "PBEsol": 2.97, "RPBE": 1.88}, "log10_of_the_hop's_rate_per_s": {"100 °C": {"r²SCAN": -9.1, "PBEsol": -9.0, "RPBE": -9.8, "spread": 0.8}, "400 °C": {"r²SCAN": 0.9, "PBEsol": 1.0, "RPBE": 0.6, "spread": 0.4}}, "in_r²SCAN": {"at_the_start": {"neighbours": {"N": {"count": 5, "shortest_Å": 1.96, "mean_Å": 2.11}, "Ta": {"count": 8, "shortest_Å": 3.0, "mean_Å": 3.18}}, "charge_e": 2.23, "volume_Å³": 11.7, "moment_μB": 0.0, "atoms_near": "N 1.34 -0.49 -1.35; N -1.65 0.94 -0.62; N 1.61 0.77 1.09; N -1.06 -1.82 -0.06; N -0.84 0.52 2.17; N 2.04 -1.90 0.71; Ta 0.43 2.26 1.92; Ta -1.69 -1.43 2.16; Ta 1.68 -0.89 2.50; Ta 3.14 -0.21 -0.02; Ta -1.12 2.92 -0.40; Ta 0.47 -3.13 0.79; Ta -0.51 -2.56 -2.04; Ta -2.70 1.37 1.38; N 0.86 3.43 0.17; N -3.32 -0.76 1.04; N 0.60 2.23 -2.74"}, "at_the_top": {"neighbours": {"N": {"count": 4, "shortest_Å": 1.94, "mean_Å": 2.17}, "Ta": {"count": 8, "shortest_Å": 2.97, "mean_Å": 3.42}}, "charge_e": 2.17, "volume_Å³": 13.8, "moment_μB": 0.0, "atoms_near": "N 1.51 -1.20 0.17; N 0.35 1.71 -0.87; N -1.64 0.60 0.94; N 1.57 0.57 2.25; N -1.08 -2.30 1.34; N 0.45 -1.97 -2.17; Ta -1.05 2.63 0.90; Ta -0.49 -2.90 -0.58; Ta 2.49 -1.60 -1.45; N -2.88 -0.07 -1.66; Ta -3.26 1.17 -0.18; Ta 2.45 1.47 -1.99; Ta 3.13 -0.61 1.40; N 3.33 1.30 0.09"}, "moving_most_across_the_top": "the guest", "at_the_end": {"neighbours": {"N": {"count": 6, "shortest_Å": 2.0, "mean_Å": 2.18}, "Ta": {"count": 9, "shortest_Å": 3.12, "mean_Å": 3.32}}, "charge_e": 2.36, "volume_Å³": 11.4, "moment_μB": 0.0}, "jump_Å": 2.65, "neighbours_left_behind": 9, "other_atoms_that_moved_over_1_Å": [], "band": [[0.0, 0.0], [0.1, 0.11], [0.2, 0.35], [0.5, 0.16], [0.5, 0.28], [0.8, 0.58], [1.1, 0.89], [1.4, 1.58], [1.9, 0.77], [2.4, -0.24], [2.6, -0.56]], "moved_with_spin": false, "rise_in_the_cell's_pressure_from_start_to_top_GPa": -0.85, "estimated_change_at_a_relaxed_volume_eV": {"barrier": 0.01}}}, {"hop": 3, "cell": 2, "between_sites_of": "Ta", "barrier_eV": {"r²SCAN": 1.21, "PBEsol": 1.28, "RPBE": 1.1}, "end_over_start_eV": {"r²SCAN": -0.45, "PBEsol": -0.44, "RPBE": -0.46}, "vacancy's_formation_energy_with_no_guest_eV": {"r²SCAN": 2.35, "PBEsol": 2.76, "RPBE": 1.87}, "log10_of_the_hop's_rate_per_s": {"100 °C": {"r²SCAN": -3.4, "PBEsol": -4.4, "RPBE": -1.9, "spread": 2.5}, "400 °C": {"r²SCAN": 4.1, "PBEsol": 3.6, "RPBE": 4.9, "spread": 1.3}}, "in_r²SCAN": {"at_the_start": {"neighbours": {"N": {"count": 6, "shortest_Å": 1.99, "mean_Å": 2.19}, "Ta": {"count": 8, "shortest_Å": 2.86, "mean_Å": 3.08}}, "charge_e": 2.08, "volume_Å³": 11.2, "moment_μB": 0.0, "atoms_near": "N 1.01 1.59 -0.66; N 0.25 -1.97 0.73; N -1.72 1.15 -0.67; N 0.19 -1.33 -1.72; N -1.12 0.31 1.93; N 1.46 -0.17 1.90; Ta -1.10 -2.55 -0.68; Ta 2.00 -1.93 -0.68; Ta 2.80 0.64 0.60; Ta 0.48 1.50 2.68; Ta -0.58 2.80 -1.33; Ta -2.03 2.14 1.19; Ta -0.08 -1.28 2.94; Ta -3.26 -0.13 -0.50; N -2.65 -1.90 0.60; N 3.12 -0.31 -1.39"}, "at_the_top": {"neighbours": {"N": {"count": 4, "shortest_Å": 1.92, "mean_Å": 2.17}, "Ta": {"count": 8, "shortest_Å": 2.76, "mean_Å": 3.26}}, "charge_e": 1.99, "volume_Å³": 13.6, "moment_μB": 0.0, "atoms_near": "N 1.11 1.55 0.22; N 0.62 -1.57 -0.98; N -1.71 1.19 0.21; N 0.60 -2.08 1.67; Ta -0.85 -2.60 0.38; N -0.58 -0.04 -2.85; Ta -0.48 2.86 -0.40; N -0.90 0.21 2.84; Ta 2.22 -2.05 0.32; Ta -3.12 -0.27 0.44; N 3.28 -0.38 -0.34; Ta 2.90 0.52 1.64; Ta -0.38 -2.04 -2.78; Ta -1.86 2.00 2.19; N -2.46 -2.03 1.53"}, "moving_most_across_the_top": "the guest", "at_the_end": {"neighbours": {"N": {"count": 5, "shortest_Å": 1.93, "mean_Å": 2.15}, "Ta": {"count": 10, "shortest_Å": 3.1, "mean_Å": 3.28}}, "charge_e": 2.19, "volume_Å³": 12.2, "moment_μB": 0.0}, "jump_Å": 2.62, "neighbours_left_behind": 9, "other_atoms_that_moved_over_1_Å": [], "band": [[0.0, 0.0], [0.1, 0.16], [0.6, 0.73], [1.0, 1.22], [1.5, 0.26], [1.8, -0.29], [1.9, -0.19], [2.1, 0.31], [2.3, 0.04], [2.5, -0.2], [2.6, -0.33]], "moved_with_spin": false, "rise_in_the_cell's_pressure_from_start_to_top_GPa": 0.57, "estimated_change_at_a_relaxed_volume_eV": {"barrier": -0.01}}}, {"hop": 4, "cell": 3, "between_sites_of": "Ta", "barrier_eV": {"r²SCAN": 2.21, "PBEsol": 2.28, "RPBE": 2.02}, "end_over_start_eV": {"r²SCAN": -0.72, "PBEsol": -0.82, "RPBE": -0.86}, "vacancy's_formation_energy_with_no_guest_eV": {"PBEsol": 2.16, "RPBE": 1.32}, "log10_of_the_hop's_rate_per_s": {"100 °C": {"r²SCAN": -17.0, "PBEsol": -17.8, "RPBE": -14.4, "spread": 3.4}, "400 °C": {"r²SCAN": -3.4, "PBEsol": -3.9, "RPBE": -2.0, "spread": 1.9}}, "in_r²SCAN": {"at_the_start": {"neighbours": {"N": {"count": 5, "shortest_Å": 2.11, "mean_Å": 2.25}, "Ta": {"count": 11, "shortest_Å": 2.84, "mean_Å": 3.23}}, "charge_e": 1.56, "volume_Å³": 14.8, "moment_μB": 0.0, "atoms_near": "N 0.88 -1.92 0.01; N -1.36 0.70 -1.57; N 2.00 0.49 0.77; N 0.05 -0.61 2.19; N -2.08 0.69 1.16; Ta 2.36 1.02 -1.21; Ta -0.65 1.28 2.51; Ta 1.35 -1.65 -2.05; Ta -3.04 0.07 -0.57; N 1.24 0.19 -2.87; Ta -1.99 -1.28 2.07; N -0.65 -2.25 -2.11; Ta 1.66 2.49 1.22; Ta 2.95 -1.34 0.34; Ta 0.95 -2.45 2.04; Ta 2.01 0.07 2.81; Ta -1.45 -0.60 -3.17; N -0.28 3.15 1.61; N -1.13 -3.06 1.50; N 1.74 3.05 -0.80"}, "at_the_top": {"neighbours": {"N": {"count": 5, "shortest_Å": 2.03, "mean_Å": 2.26}, "Ta": {"count": 8, "shortest_Å": 2.87, "mean_Å": 3.27}}, "charge_e": 1.95, "volume_Å³": 14.6, "moment_μB": 0.5, "cell's_moment_μB": 0.5, "moment's_size_in_each_method_μB": {"r²SCAN": 0.5, "PBEsol": 0.0, "RPBE": 0.3}, "atoms_near": "N -1.36 -0.11 -1.50; N 1.22 -0.19 -1.67; N -1.75 -0.17 1.39; N 2.07 -0.39 1.01; N 0.10 2.03 1.67; Ta -0.28 0.28 2.84; Ta -2.76 -0.92 -0.30; Ta 3.00 0.29 -0.72; N 0.31 -1.64 2.61; N 1.20 -2.87 0.18; Ta 2.19 1.65 1.60; N 2.23 2.27 -0.40; Ta 1.55 -2.26 -1.82; N -1.87 2.88 -0.23; Ta -1.43 1.40 -2.92"}, "moving_most_across_the_top": "the guest", "at_the_end": {"neighbours": {"N": {"count": 5, "shortest_Å": 2.1, "mean_Å": 2.14}, "Ta": {"count": 10, "shortest_Å": 2.91, "mean_Å": 3.28}}, "charge_e": 1.85, "volume_Å³": 13.7, "moment_μB": 0.0}, "jump_Å": 2.79, "neighbours_left_behind": 11, "other_atoms_that_moved_over_1_Å": [], "band": [[0.0, 0.0], [0.1, 0.29], [0.2, 0.46], [0.4, 0.92], [1.0, 2.23], [1.6, 1.58], [2.2, 0.56], [2.6, 0.1], [2.6, -0.08], [2.7, -0.42], [2.8, -0.68]], "moved_with_spin": false, "rise_in_the_cell's_pressure_from_start_to_top_GPa": 0.52, "estimated_change_at_a_relaxed_volume_eV": {"barrier": 0.01}}}], "run_times": ["r²SCAN relaxations and elastic bands in our DFT code, for a hop into a vacancy, 4 runs (111 atoms): 43 to 79 s each on one H200.", "searches for lower electronic states, and single points in r²SCAN, PBEsol and RPBE, in our DFT code, 5 runs (111 to 112 atoms): 43 to 142 s each on one H200.", "r²SCAN relaxation of an element's crystal in our DFT code (1 atoms): 11 s on 8 vCPUs (AMD EPYC).", "PBEsol relaxation of an element's crystal in our DFT code (1 atoms): 8 s on 8 vCPUs (AMD EPYC).", "RPBE relaxation of an element's crystal in our DFT code (1 atoms): 9 s on 8 vCPUs (AMD EPYC).", "searches for lower electronic states, and single points in r²SCAN, PBEsol and RPBE, in our DFT code, 2 runs (112 atoms): 44 s each on one H100."]}